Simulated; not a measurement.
{"formula": "NbNiIr", "space_group": "P6_3/mmc", "property": "optical response and colour of a metal", "method": {"name": "r²SCAN", "program": "dft", "known_error": "In our tests on 21 metals, its reflectance near 633 nm missed the measured one by 4 percentage points in the median, but by 19 to 28 in copper, TiN and AuAl₂, and in an earlier test by 38 in VN."}, "notes": ["The spectrum is that of independent particles, without local fields or spin–orbit coupling. The free electrons' damping isn't calculated, but taken as 0.1 eV. The transitions between bands are smeared by 0.1 eV, and their lifetimes, which would smooth peaks and dips, are left out.", "A reflectance is a flat surface's at normal incidence, and the colour is that of its mirror reflection in daylight. They and ε are means over polarisations. The film is free-standing and has that mean ε, and the sunlight is AM1.5G. The sphere is far smaller than the wavelength, and a value for a range is a mean over photon energy. The dip is the lowest clear local minimum from 390 to 750 nm, and its place is only rough.", "The lowest plasmon is taken as the first energy at which ε₁ rises through zero with an ε₂ under 2, or under 5 if that zero is sharp. The strongest peak of energy loss can lie far higher. Over 8 eV ε₁ often grazes zero, so the plasmon can be many eV wide, and another zero could have counted. Its energy hasn't been tested against measurement."], "structure": {"cell": {"a": 4.249, "c": 5.372}, "sites": [["Nb", "2c", "1/3", "2/3", 0.25], ["Ni", "2d", "1/3", "2/3", 0.75], ["Ir", "2a", 0, 0, 0]], "relaxed_in": "r²SCAN", "starting_structure": "a calculated one from the Alexandria database"}, "values": {"unscreened_plasma_energy_of_free_electrons_eV": 2.78, "least_unscreened_plasma_energy_over_polarisations_eV": 2.49, "polarisation_of_plasmon_and_onset": "along c", "lowest_plasmon_eV": 10.47, "interband_onset_eV": null, "reflectance_percent": {"450 nm": 57, "550 nm": 55, "633 nm": 49, "650 nm": 50}, "permittivity_at_633_nm": {"ε1": 13, "ε2": 20}, "dip_in_reflectance": {"wavelength_nm": 620, "reflectance_percent": 48}, "interband_ε2": {"0.5 eV": 60, "0.75 eV": 49, "1 eV": 40, "1.25 eV": 39, "1.5 eV": 28, "2 eV": 19, "3 eV": 29, "5 eV": 11}, "colour_CIELAB": {"L*": 78, "a*": -5, "b*": -4, "C*": 6}, "sunlight_absorbed_by_an_opaque_piece_percent": 43, "daylight_through_a_10_nm_film_percent": 15, "width_of_hyperbolic_range_eV": 0.0, "absorption_of_a_small_sphere_in_water_um2_per_um3": {"400 to 700 nm": 7.0, "700 to 1350 nm": 3.8}, "mean_interband_ε2_from_800_to_2500_nm": 43}, "ground_state": {"method": "r²SCAN", "program": "dft", "energy_above_hull_meV_per_atom": 39, "magnetic_order": "none"}, "notes_on_the_results": {"notes": ["The free electrons' plasma energy is 2.78 eV (2.5 across c and 3.3 along c). The plasmon is given for light polarised along c, where the crystal conducts best. That polarisation's ε₁ first rises through zero at 1.03 eV, but with an ε₂ of 31 that is too damped to count as a plasmon. The lowest zero that is sharp, or has little loss, is the plasmon at 10.47 eV.", "Up to 8 eV, the mean ε₂ of the transitions between bands has local peaks of 37 at 2.4 eV and 37 at 3.4 eV. For light polarised along c, the ε₂ of the transitions between bands is already over 1 at 0.3 eV, the lowest energy that is looked at, so no onset is given. A clear window, in which it stays under 1 just above the plasmon, is looked for only where the plasmon lies under 5 eV.", "At 633 nm, depending on the polarisation, it reflects 47% across c and 51% along c, a contrast of 4 points.", "Between 0.5 and 5 eV, a small sphere of it in water absorbs with its most prominent peak at 1.92 eV, where its cross-section for each volume is 6.4 μm² per μm³ and ε is 11 + 20i for the polarisation that absorbs most. By 5 eV that cross-section has risen further, to 43. The sphere's plasmon needs ε₁ near −3.5 and a small ε₂.", "From 0.3 eV, the lowest energy that is looked at, to 1.02 eV, ε₁ is negative for one polarisation and positive for another, and that is the widest of several such stretches. But to count as hyperbolic it has to be larger in size than ε₂ in both, and no such range is 0.05 eV wide. Within that stretch it comes nearest at 0.34 eV, where ε is 18 + 67i across c and −33 + 116i along c."]}, "run_times": {"this_property": ["r²SCAN single point with independent-particle optics (6 atoms, 800 k-points, 106 bands, k·p interpolation between the k-points): 66 s on 4 vCPUs (AMD EPYC)."]}}